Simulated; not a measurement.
{"formula": "MnSnSb", "space_group": "Fmmm", "property": "surface energy and work function", "of": {"face": "(0 0 1)", "terminations": ["2 Sn, with Sb at 1.55 Å beneath it as cut", "Sb, with 2 Mn at 0.88 Å beneath it as cut"]}, "method": {"name": "r²SCAN on a slab", "program": "dft", "known_error": "In our r²SCAN tests on four faces of Fe and Ni, work functions were 0.25 to 1.0 eV too low, and Fe's mean surface energy matched measurement; other magnets' are untested."}, "notes": ["The slab was started in the crystal's magnetic order, and no other was tried at the face.", "The surface stress is rough: in our test on one face of a metal, it went from 0.8 to 1.9 N/m with the mesh and the thickness.", "The moments are sizes, for each element's outermost atoms, however deep those lie. Each is within a sphere whose radius is about 0.4 of its atom's shortest bond, so a change in that bond at the face changes the value by that alone.", "The cut breaks 15.0 Mn–Sn (2.94 Å) and 3.7 Sb–Sb (3.10 Å) bonds per nm², besides 29.9 Sn–Sb (3.44 to 3.64 Å) contacts, for the two new faces together.", "The slab's two sides differ, so its energy and stress are their means, and any pair of numbers is in the order of the terminations.", "The slab is bare and stoichiometric. A learned potential (PET-OMat) chose its cut and starting positions, from which r²SCAN relaxed it, with its middle held. A reconstruction may have been missed, and no other thickness was tried.", "The values leave out spin–orbit coupling.", "The remaining notes are on the crystal's structure and ground state.", "r²SCAN puts grey tin, the reference for Sn, about 0.1 eV per atom too far below white tin, the metal (against the real difference in Mehl et al., arXiv:2010.07168). So a metal's formation energy can be about 0.1 eV too high for each Sn atom, as our fit to measured intermetallics also finds, with a wide scatter. That changes its energy above the hull only where elemental Sn is a competing phase.", "r²SCAN can give a metal moments that are too large, or that the real one lacks, and can choose the wrong order.", "r²SCAN's large moments on Mn made several metals' volumes over 5% too large in our tests."], "caution": "The crystal's structure or ground state is in some doubt; see the notes after the results.", "structure": {"cell": {"a": 5.825, "b": 9.179, "c": 9.712}, "sites": [["Mn", "8f", 0.25, 0.25, 0.25], ["Sn", "8h", 0, 0.1649, 0], ["Sb", "8i", 0, 0, 0.3403]], "relaxed_in": "r²SCAN", "starting_structure": "a calculated one, made by putting other elements into a structure from the Materials Project or the Crystallography Open Database and relaxing it with the learned potential PET-OMat", "slab": {"atoms": 18, "thickness_A": 14.6, "surface_cell": {"a": 5.44, "b": 5.44, "gamma": 115.2}}}, "values": {"mean_surface_energy_J_per_m2": 0.49, "work_function_eV": [4.16, 4.64], "mean_tensile_surface_stress_averaged_over_directions_N_per_m": 1.4, "outer_atoms_move_out_from_slab_middle_A": [{"Sn": 0.04}, {"Sb": 0.19}], "moment_within_spheres_of_topmost_atoms_μB": [{"Mn": 3.73}, {"Mn": 3.95}], "their_moment_within_spheres_in_the_crystal_μB": [{"Mn": 3.76}, {"Mn": 3.76}]}, "ground_state": {"method": "r²SCAN", "program": "dft", "energy_above_hull_meV_per_atom": 175, "magnetic_order": "antiferromagnetic"}, "notes_on_the_results": {"notes": ["Another cut of this face gives 0.5 J/m².", "The remaining notes are on the crystal's structure and ground state.", "Against the structure on which the magnetic orders were first compared, the lowest one's relaxation strains the crystal by up to 3.6%."]}, "run_times": {"this_property": ["The learned potential PET-OMat, first guess at the structure, which DFT may not use (6 atoms): 10 s on 4 vCPUs (AMD EPYC).", "The learned potential PET-OMat, screening and relaxations of candidate slabs, 3 runs (at most 96 atoms): from 33 s (1 face) to 1.9 min (13 faces) on 16 vCPUs (AMD EPYC), summing to 3.0 min.", "r²SCAN relaxation in a fixed cell, 5 runs (spin-polarised, cell with vacuum): from 63 s (18 atoms, 49 k-points, 6 steps) to 11 min (36 atoms, 28 k-points, 8 steps) on 16 vCPUs, summing to 23 min.", "r²SCAN single point, 2 runs (spin-polarised): 2.7 min (6 atoms, 1,500 k-points) and 3.7 min (18 atoms, 100 k-points, cell with vacuum) on 4 vCPUs (AMD EPYC).", "r²SCAN single point, 7 runs (spin-polarised): from 76 s (6 atoms, 1,400 k-points) to 5.6 min (36 atoms, 60 k-points, cell with vacuum) on 16 vCPUs (Intel Xeon), summing to 19 min.", "Together these used 13 vCPU-hours.", "These runs were for 5 cuts of its faces together."]}}